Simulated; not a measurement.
{"formula": "Fe6AlSi", "space_group": "P4/mmm", "property": "magnetic ground state among collinear orders", "method": {"name": "r²SCAN", "program": "dft", "known_error": "On metals of V to Ni other than oxides and halides in our tests, it told rightly whether a magnet has a net moment or is an antiferromagnet in 82 of 96, made strong magnets' net moments 14% too large on average, and gave moments to 13 of 22 that have no magnetic order. Its competing phases and elements may have used one too. Put on one zero, their energies agreed within 0.13 meV per atom in nine of ten, but about one magnetic run in fifty ended in another state."}, "notes": ["The moments are spins alone, and a site's is that within a sphere whose radius is about 0.4 of its atom's shortest bond.", "A label such as Fe1 counts that element's sites, in the structure's order.", "The polarisation is averaged over about 0.1 eV.", "Moments that are too large can reverse the polarisation's sign, as they do in iron.", "r²SCAN puts the magnetic metals Cr, Fe and Co too low in energy beside many of their compounds, so one that has been made can seem unstable, most of all where that element is among its competing phases.", "In our tests r²SCAN made most magnetic metals' net moments too large, a few by over half. A weak moment can be several times too large, and even a large one may not be real."], "caution": "Some of these results are doubtful; see the notes after them.", "structure": {"cell": {"a": 3.609, "c": 7.251}, "sites": [["Fe", "1a", 0, 0, 0], ["Fe", "1b", 0, 0, 0.5], ["Fe", "4i", 0, 0.5, 0.2554], ["Al", "1c", 0.5, 0.5, 0], ["Si", "1d", 0.5, 0.5, 0.5]], "relaxed_in": "r²SCAN", "starting_structure": "a guess, made by putting other elements into another crystal's structure, and relaxing or resizing it with learned potentials"}, "values": {"magnetic_order": "ferromagnetic", "kind_of_order_is_decided_in_this_method": true, "net_moment_μB_per_formula_unit": 14.47, "magnetisation_T": 1.79, "site_moments_μB": {"Fe1": 2.63, "Fe2": 2.52, "Fe3": 2.57, "Al": -0.17, "Si": -0.18}, "spin_polarisation_at_fermi_level_percent": 19, "list_of_orders": [{"order": "parallel spins", "energy_meV_per_magnetic_atom": 0}, {"order": "spins opposed in half of the Fe2–Fe3 pairs at 2.53 Å and none of the Fe1–Fe3 pairs at 2.59 Å", "energy_meV_per_magnetic_atom": 75}, {"order": "spins opposed in none of the Fe2–Fe3 pairs at 2.53 Å and half of the Fe1–Fe3 pairs at 2.59 Å", "energy_meV_per_magnetic_atom": 94}, {"order": "spins opposed in all of the Fe2–Fe3 pairs at 2.53 Å and none of the Fe1–Fe3 pairs at 2.59 Å", "energy_meV_per_magnetic_atom": 144}]}, "measured": ["Measured on Fe3Al0.5Si0.5 (alloy, Fm-3m): saturation moment per atom 1.18 μB (spontaneous magnetisation at 300 K, vibrating sample magnetometer)."], "ground_state": {"method": "r²SCAN", "program": "dft", "energy_above_hull_meV_per_atom": 9}, "notes_on_the_results": {"notes": ["By their coarse meshes of k-points, the list's energies can be several meV off.", "This is the lowest state found from 17 collinear starts. The list's distances and energies, per Fe, are from rougher runs with fewer k-points, on the structure relaxed from parallel spins. With the two compared states relaxed and with the full k-points, the best other state of short period lies 116 meV per Fe higher. An order that turns over less often, as with two layers up and two down, lies closer to parallel spins, at +68 meV per Fe with the full k-points, but isn't counted as the best other state. At least one more order whose period is longer than the shortest in its direction lies closer too, and isn't counted either. The list leaves out further states, from +158 up."]}}